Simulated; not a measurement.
{"formula": "RhAsS", "space_group": "Pca2_1", "property": "piezoelectric response", "method": {"name": "r²SCAN, from the Berry phases and stresses of strained cells, the Born charges and the vibrations at Γ, at 0 K", "program": "dft", "known_error": "In our tests of r²SCAN on three crystals like wurtzite, d₃₃ was 2 to 20% from the measured one, and a soft crystal's coefficients, or those whose electrons' and atoms' parts largely cancel, can be much further off."}, "notes": ["The coefficients are the independent ones of one domain, in Voigt's notation, with x along a and y in the plane of a and b. e is for a held strain, and d for a free crystal. Both change sign in the inverted crystal.", "The remaining notes are on the crystal's structure and ground state.", "The gap in r²SCAN is typically 20 to 30% too narrow, by our tests."], "values": {"largest_longitudinal_e_C_per_m2": 0.16, "largest_longitudinal_d_pC_per_N": 0.9, "largest_shear_d_pC_per_N": 1.9, "size_of_hydrostatic_d_pC_per_N": 0.1, "largest_longitudinal_g_mV_m_per_N": 5.2, "largest_thickness_coupling_k2_percent": 0.1, "largest_shear_thickness_coupling_k2_percent": 0.2, "largest_clamped_film_e31f_C_per_m2": 0.22, "largest_harvesting_figure_GPa": 0.26, "e_C_per_m2": {"e15": -0.16, "e24": -0.04, "e31": -0.17, "e32": 0.1, "e33": 0.14}, "d_pC_per_N": {"d15": -1.9, "d24": -0.4, "d31": -0.7, "d32": 0.3, "d33": 0.5}, "elastic_constants_GPa": {"C11": 337, "C12": 63.7, "C13": 65.7, "C22": 339, "C23": 62.9, "C33": 340, "C44": 83.2, "C55": 81.6, "C66": 83.7}}, "structure": {"cell": {"a": 5.808, "b": 5.818, "c": 5.8}, "sites": [["Rh", "4a", 0.0001, 0.2469, 0], ["As", "4a", 0.1145, 0.6339, 0.1146], ["S", "4a", 0.1133, 0.1366, 0.3875]], "relaxed_in": "r²SCAN", "starting_structure": "a calculated one from the Open Quantum Materials Database"}, "ground_state": {"method": "r²SCAN", "program": "dft", "energy_above_hull_meV_per_atom": 0, "magnetic_order": "none"}, "notes_on_the_results": {"notes": ["The longitudinal e is largest in size along (x, y, z) = (0.86, 0.00, 0.51), at −0.16 C/m². Of that, +0.12 comes from the electrons with the atoms held, and −0.28 from the atoms' shifts, to which the vibration at 255 cm⁻¹ (66% As, 23% Rh and 11% S, by kinetic energy) gives −0.20.", "A plate's most nearly longitudinal thickness vibration has a coupling k² of up to 0.1%, with the plate's normal along (x, y, z) = (0.83, 0.00, 0.55). Along it, the static permittivity with the cell held is 19.9, and the stiffness against stretching is 292 GPa. A shear thickness vibration's k² is up to 0.2%, with the normal along a. Its motion is along (x, y, z) = (0.00, 0.00, 1.00), with an e of 0.16 C/m² in size and a stiffness at zero field of 81.6 GPa. The static permittivity along that normal is 19.8.", "In a film that its substrate holds in the plane, the transverse coefficient e₃₁,f, which is the charge on its faces for a stretch in the plane, is up to 0.22 C/m² in size, with the film's normal along (x, y, z) = (0.89, 0.00, 0.45). With that normal, e₃₁,f is +0.22 C/m² for a stretch along (x, y, z) = (−0.45, 0.00, 0.89), against +0.08 for one across that. Of the +0.22, −0.27 comes from the electrons with the atoms held, and +0.49 from the atoms' shifts, to which the vibration at 255 cm⁻¹ (66% As, 23% Rh and 11% S, by kinetic energy) gives +0.31. The harvesting figure e₃₁,f²/ε is up to 0.26 GPa, with the normal along (x, y, z) = (0.89, 0.00, 0.45), where the film's relative permittivity is 19.9.", "In size, the largest longitudinal d is 0.9 pC/N, along (x, y, z) = (0.85, 0.00, 0.53). The largest voltage coefficient g of a plate with electrodes on its faces, which is d over the free crystal's permittivity, both along its normal, is 5.2 mV m/N, along (x, y, z) = (0.85, 0.00, 0.53). The largest shear coefficient of any cut is 1.9 pC/N in size, with the field along a, and the shear in a plane that contains the field. The hydrostatic coefficient, which is the polarisation that an equal pressure on all sides gives, is 0.1 pC/N in size. For a field along the polar axis, in whichever sense gives the larger result, the least of the three principal strain coefficients is −0.5 pC/N. That is no further from zero than its error of 0.8 pC/N, so its sign isn't settled."]}, "run_times": {"this_property": ["r²SCAN DFPT Γ-point phonons, permittivity and Born charges with their ground state (12 atoms, 96 k-points, further k-points of its own for the field's response): 69 s on 16 vCPUs (AMD EPYC).", "r²SCAN single point with Berry-phase polarisation, 7 runs (12 atoms, 6×6×6 k-mesh): 35 to 44 s each on 4 vCPUs (AMD EPYC), summing to 4.6 min.", "Together these used 37 vCPU-minutes."]}}